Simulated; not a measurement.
{"formula": "CdBe2Se3", "space_group": "Fdd2", "property": "Seebeck coefficient against doping and temperature", "of": {"carriers": "electrons"}, "method": {"name": "Boltzmann equation at a constant relaxation time, on HSE06's bands with spin–orbit coupling, as our own script fitted them to its levels and r²SCAN's", "program": "The DFT code and BoltzTraP2 26.3.1", "known_error": "In our only tests with gaps over 1 eV in r²SCAN, on three oxides and TiCoSb, whose gaps reach 2.2 eV, it fell short of all 14 measured coefficients, typically by a third. Our checks add no k-points between the lines that a note describes, so a value can occasionally be off by several times what they show, above all where many bands cross near an edge, as in a supercell."}, "notes": ["Each mass is that of one parabolic band with as many electrons and the same conductivity or Seebeck coefficient.", "The values without an axis are for grains of all orientations side by side.", "While one sign of carrier conducts, the coefficient depends on how the relaxation time changes with energy, and not on its length. The second set of values has scattering in proportion to the density of states, which in doped crystals missed measurements by more, nearly always falling short, and sometimes had the wrong sign.", "Doping only moves the Fermi level in the static crystal's bands, which is crude at 10²¹ per cm³. Phonon drag and polarons are left out, and whether the crystal can be so doped or so heated isn't calculated.", "The remaining notes are on the crystal's structure and ground state.", "The gap in r²SCAN is typically 20 to 30% too narrow, by our tests."], "caution": "Some of these results are doubtful; see the notes after them.", "values": {"net_doping_per_cm3": [1e+18, 1e+19, 1e+20, 1e+21], "seebeck_coefficient_microvolt_per_K": {"300 K": [-318, -155, -66, null], "600 K": [-453, -267, -128, null], "900 K": [-540, -347, -184, -78]}, "seebeck_coefficient_with_scattering_by_density_of_states_microvolt_per_K": {"300 K": [-245, -72, -29, null], "600 K": [-346, -161, -51, null], "900 K": [-421, -229, -80, -2]}, "seebeck_coefficient_by_axis_microvolt_per_K": {"a": {"300 K": [-319, -157, -66, null], "600 K": [-454, -268, -126, null], "900 K": [-539, -346, -182, -89]}, "b": {"300 K": [-321, -161, -68, null], "600 K": [-460, -274, -128, null], "900 K": [-541, -347, -179, -65]}, "c": {"300 K": [-312, -146, -65, null], "600 K": [-444, -259, -131, null], "900 K": [-539, -347, -192, -78]}}, "conductivity_over_relaxation_time_1e18_per_ohm_m_s": {"300 K": [0.12, 1.1, 8.5, null], "600 K": [0.1, 0.96, 8.1, null], "900 K": [0.086, 0.84, 7.5, 51]}, "conductivity_over_relaxation_time_by_axis_1e18_per_ohm_m_s": {"a": {"300 K": [0.14, 1.3, 9.9, null], "600 K": [0.12, 1.1, 9.5, null], "900 K": [0.1, 0.98, 8.7, 59]}, "b": {"300 K": [0.12, 1.1, 9.2, null], "600 K": [0.1, 0.99, 8.7, null], "900 K": [0.089, 0.88, 7.9, 48]}, "c": {"300 K": [0.1, 0.96, 6.2, null], "600 K": [0.082, 0.78, 6.1, null], "900 K": [0.068, 0.67, 5.9, 46]}}, "fermi_level_above_the_conduction_band_bottom_eV": {"300 K": [-0.02, 0.06, 0.21, null], "600 K": [-0.12, 0.01, 0.18, null], "900 K": [-0.26, -0.07, 0.15, 0.49]}, "conductivity_mass_in_electron_masses": {"300 K": [0.24, 0.25, 0.33, null], "600 K": [0.28, 0.29, 0.35, null], "900 K": [0.33, 0.33, 0.38, 0.55]}, "seebeck_mass_in_electron_masses": {"300 K": [0.25, 0.3, 0.49, null], "600 K": [0.37, 0.39, 0.53, null], "900 K": [0.48, 0.49, 0.6, 0.9]}, "highest_power_factor_over_relaxation_time_1e10_W_per_m_K2_s": {"300 K": 6.7, "600 K": 20, "900 K": 35}, "doping_at_that_power_factor_per_cm3": {"300 K": 7e+20, "600 K": 6e+20, "900 K": 6e+20}, "seebeck_coefficient_at_that_power_factor_microvolt_per_K": {"300 K": -40, "600 K": -72, "900 K": -103}, "with_a_coefficient_of_at_least_100_microvolt_per_K": {"highest_power_factor_over_relaxation_time_1e10_W_per_m_K2_s": {"300 K": 3.6, "600 K": 15}, "doping_at_that_power_factor_per_cm3": {"300 K": 4e+19, "600 K": 2e+20}, "seebeck_coefficient_at_that_power_factor_microvolt_per_K": {"300 K": -100, "600 K": -100}}, "gap_of_these_bands_eV": 3.23}, "structure": {"cell": {"a": 7.817, "b": 23.376, "c": 10.769}, "sites": [["Cd", "16b", 0.0056, 0.172, 0], ["Be", "8a", 0, 0, 0.0007], ["Be", "8a", 0, 0, 0.4989], ["Be", "16b", 0.0016, 0.1649, 0.4972], ["Se", "16b", 0.0033, 0.2635, 0.1389], ["Se", "16b", 0.0268, 0.4243, 0.6218], ["Se", "16b", 0.0283, 0.082, 0.6102]], "relaxed_in": "r²SCAN", "starting_structure": "a calculated one from the Alexandria database"}, "ground_state": {"method": "r²SCAN", "program": "dft", "energy_above_hull_meV_per_atom": 52, "magnetic_order": "none"}, "notes_on_the_results": {"notes": ["The bands are r²SCAN's, corrected by a fit to HSE06's own levels at 34 k-points. Near the edges the fit misses a point that is left out of it by about 4 meV, on average.", "The bands have a gap of 3.23 eV, against a gap of 2.81 eV in r²SCAN with spin–orbit coupling.", "Within 0.3 eV of their bottom, the conduction bands have minima at Γ (one valley) and at Γ (one valley, 0.09 eV higher).", "The sums count the calculated bands' states within 1.2 eV of the band edges, with BoltzTraP2's limit on the Fermi function's argument (fd._FD_XMAX) set to 60. For the second set, our script finds the mean squared velocity at each energy in bins of 0.005 meV, on up to eight randomly shifted k-meshes.", "BoltzTraP2 interpolated the bands from 432 k-points that symmetry leaves distinct, and misses further points near the edges by about 1 meV. The crystal's lattice planes lie up to 11.7 Å apart, so each k-point near a band edge was put on a line of 16 across the zone, at right angles to those planes. As a check, the sums were repeated with lines of half as many, and with a Fourier series that is smoother from one line to the next, each time with other random shifts. That changes the given tables of Seebeck coefficients and conductivities by 3% or less, with a coefficient's size taken as at least 86 μV/K and at most 500.", "A null Seebeck coefficient at one doping is where the Fermi level would lie over 0.5 eV beyond the gap, which wasn't calculated.", "The highest power factor is sought among the dopings of 10¹⁷ to 10²¹ per cm³ that give the coefficient the carriers' own sign, and leave the Fermi level within 0.5 eV of the gap. At 300 and 600 K its coefficient is under 100 μV/K in size, so the carriers' own conduction of heat would leave a poor thermoelectric."]}, "run_times": {"this_property": ["r²SCAN+SOC single point with band energies, 5 runs (24 atoms, 25 k-points): from 20 s (bands at 4 k-points) to 2.4 min (bands at 51 k-points) on 16 vCPUs, summing to 7.9 min.", "Gaussian-process model of a hybrid's correction to the bands, 3 runs: 1 to 2 s each on 4 vCPUs (AMD EPYC), summing to 4 s.", "HSE06+SOC single point with band energies, 5 runs (24 atoms, 9 k-points, bands at 6 k-points, light settings): 2.3 to 5.7 min each on 32 vCPUs, summing to 17 min.", "r²SCAN+SOC single point with band energies, 6 runs (24 atoms, 25 k-points): from 1.9 min (bands at 53 k-points) to 2.8 min (bands at 54 k-points) on 16 vCPUs (Intel Xeon), summing to 14 min.", "BoltzTraP2, band interpolation and Boltzmann transport, 3 runs (24 atoms, 34 bands): from 30 s to 35 s (both of those: 432 irreducible k-points) on 4 vCPUs (AMD EPYC), summing to 98 s.", "BoltzTraP2, band interpolation and search for valleys (24 atoms, 34 bands, 117 irreducible k-points): 4 s on 4 vCPUs (AMD EPYC).", "Together these used 15 vCPU-hours."]}}